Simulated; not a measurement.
{"formula": "FeHfF6", "space_group": "Immm", "property": "surface energy and band edges", "of": {"face": "(2 1 1)", "termination": "F (out of 3 F), with half a plane of Fe at 0.59 Å, 2 F (out of 3 F) at 1.20 Å and Hf at 1.81 Å beneath it as cut"}, "method": {"name": "r²SCAN+U (U = 2.5 eV on Fe) on a slab", "program": "dft"}, "notes": ["Those differ slightly, which adds to the error of any difference between the runs, and can by itself fail a check.", "The cut isn't flat, but goes round some atoms.", "The cut breaks 9.0 Fe–F (2.05 to 2.09 Å) bonds per nm², for the two new faces together.", "In the slab, the orbitals that have a U started from the crystal's own filling. The free atoms were slightly shaken. The outer ions' other fillings weren't searched, and one may lie lower.", "The slab is bare and stoichiometric. A learned potential (PET-OMat) chose its cut and starting positions, from which r²SCAN+U relaxed it, with its middle held.", "The values leave out spin–orbit coupling.", "The remaining notes are on the crystal's structure and ground state.", "In our tests on five chlorides and bromides, the gap in r²SCAN with a U was up to 1.5 eV too narrow. We have tested no fluoride, whose gap may be several eV too narrow.", "r²SCAN+U can choose the wrong magnetic order, or give one to a crystal that really has none.", "With a U, an order of the d orbitals can distort a crystal far more than it really does."], "caution": "Some of these results are doubtful; see the notes after them.", "values": {"surface_energy_J_per_m2": null, "ionisation_energy_eV": null, "electron_affinity_eV": null}, "structure": {"cell": {"a": 5.663, "b": 5.811, "c": 8.167}, "sites": [["Fe", "2a", 0, 0, 0], ["Hf", "2c", 0.5, 0.5, 0], ["F", "4i", 0, 0, 0.2558], ["F", "8n", 0.2501, 0.2562, 0]], "relaxed_in": "r²SCAN+U (U = 2.5 eV on Fe)", "starting_structure": "a calculated one from the Materials Cloud three-dimensional crystals database, as copied in the data set Massive Atomic Diversity", "slab": {"atoms": 80, "thickness_A": 12.2, "surface_cell": {"a": 10.03, "b": 11.51, "gamma": 73.2}}}, "ground_state": {"method": "r²SCAN+U", "program": "dft", "energy_above_hull_meV_per_atom": 17, "magnetic_order": "antiferromagnetic"}, "notes_on_the_results": {"notes": ["The slab, or the cell that it's set against, may not have kept the crystal's state of spins and orbitals. So its figures are unreliable, and none is given as a value.", "The remaining notes are on the crystal's structure and ground state.", "The crystal's relaxation began in space group Fm-3m with 8 atoms in the primitive cell, and didn't keep that symmetry."], "on_the_method": {"known_error": "None applies, since it gives no value."}}, "run_times": {"this_property": ["The learned potential PET-OMat, first guess at the structure, which DFT may not use (16 atoms): 11 s on 4 vCPUs (AMD EPYC).", "The learned potential PET-OMat, screening and relaxations of candidate slabs, 3 runs (at most 96 atoms): from 2.9 min (1 face) to 11 min (12 faces) on 16 vCPUs (AMD EPYC), summing to 18 min.", "r²SCAN+U relaxation in a fixed cell, 5 runs (spin-polarised): from 50 s (16 atoms, 48 k-points, 8 steps) to 10 min (48 atoms, 6 k-points, cell with vacuum, 16 steps) on 16 vCPUs (AMD EPYC), summing to 18 min.", "r²SCAN+U single point, 3 runs (16 atoms, spin-polarised): from 40 s to 45 s (both of those: 48 k-points) on 4 vCPUs (AMD EPYC), summing to 2.1 min.", "r²SCAN+U single point, 2 runs (48 atoms, 8 k-points, spin-polarised, cell with vacuum): 57 to 96 s each on 16 vCPUs (AMD EPYC).", "r²SCAN+U relaxation in a fixed cell, with its SCF unconverged (80 atoms, 4 k-points, spin-polarised, cell with vacuum): 29 min on 16 vCPUs (AMD EPYC).", "r²SCAN+U relaxation in a fixed cell (80 atoms, 4 k-points, spin-polarised, cell with vacuum, 11 steps): 4.0 h on 32 vCPUs (Intel Xeon).", "r²SCAN+U single point (80 atoms, 4 k-points, spin-polarised, cell with vacuum): 1.8 min on 16 vCPUs (AMD EPYC).", "r²SCAN+U single point with band energies, 2 runs (16 atoms, bands at 1 k-point, spin-polarised): 18 s (24 k-points) and 27 s (30 k-points) on 4 vCPUs (AMD EPYC).", "HSE06 single point (16 atoms, 24 k-points, spin-polarised): 34 s on 16 vCPUs (AMD EPYC).", "Together these used 146 vCPU-hours.", "These runs were for 3 cuts of its faces together."]}}